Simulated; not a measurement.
{"fragment": "SiCl4", "formula": "SiCl4", "covered_by": "Br*, 8 in the cell, or 6.4 a nm²", "face": "tetragonal WSi₂(112)", "about": "Part of a network of reactions for the thermal atomic layer deposition of WSi2 on itself. The slab was cut from the crystal at rev-vdW-DF2's lattice (a = 3.226, c = 7.858 Å), and is 8.4 Å thick, with its lowest 57% of atoms held and Si outermost. In rev-vdW-DF2 it had the lowest surface energy of 19 endings of 9 low-index faces that aren't polar, each in its smallest cell, at chemical potentials midway between those of the film's equilibria with its two neighbouring solids. In rev-vdW-DF2's tests of this slab with Cl, CO and an adatom, a finer k-mesh than the energies' moved an energy of adsorption by up to 0.005 eV (0.3%), a wider cell (where the site was the same) by 0.04 eV (2.4%), and more held layers by 0.09 eV (5.5%), where the percentages are of those energies' mean size. Its outer atoms shift off their symmetric places, in patterns that lie within 0.02 eV a cell of one another. The film is taken to be this form of the crystal, though it may grow in another, or be amorphous.", "method": "Plane-wave PAW DFT in our DFT code. rev-vdW-DF2 made the structures and vibrations, from starts that learned potentials proposed, and r²SCAN+rVV10, optB88-vdW and RPBE are single points on those structures. optB88-vdW is close kin to rev-vdW-DF2, so their agreement shows little. RPBE has no dispersion, so it binds large fragments too weakly, to the slab and to each other. A star marks what is adsorbed. Energies are electronic, with no zero-point energy unless they say so. PET-MAD ran with D3 dispersion. The slab is W24Si60, with its lowest 48 atoms held, in a cell of 1.24 nm² by 30 Å, with a dipole correction. Its k-mesh is 2×2 shifted for structures and 3×3 for energies, which are extrapolated from a Gaussian smearing of 0.2 eV. Each energy had a search for lower electronic states. rev-vdW-DF2's also tested for a magnet, and the other methods have spin only where it found one. In a bond or a structure the slab's atoms are marked (s) and the layer's (l), and z is from the slab's highest atom under the layer alone. Atoms count as bonded within 1.22 times the sum of their covalent radii plus 0.1 Å, and hollows of different stacking aren't told apart. Wavenumbers are with the slab held still, so by the reduced mass the stretch of a bond to one of its atoms is too low, by up to about half where that atom is much the lighter. The layer is held still too, so the stretch of a heavy atom's bond to one of its light atoms can be several times too low. The layer's copies are spectators, and whatever the equation names is added to them. Every structure has that same count, which stay whole on the slab but are arranged anew, and its energy is taken against the layer alone, as its own search arranged it, which needn't be the lowest way. What is added can squeeze the spectators into the rest of a small cell, which can cost more than on a wide face at this coverage. Only a metal atom that is added, bare or in a complex, may bond to spectators, and not if one of its ligands is their like. Any other bond to one counts as another species, and so as another step. Whether such a layer would form, or last at a process's temperature, isn't tested here.", "the_layer_alone_in_rev-vdW-DF2": {"copies_by_their_bonds": {"Br to 1 Si": 6, "Br to 1 Si and 1 W": 2}, "it_rebuilds_the_face": "It moves atoms of the slab by up to about 0.9 Å."}, "known_errors": ["Against 9 binding energies of H, O and small molecules on Ru, Rh and Ir, derived from measurements, the mean absolute error was 0.33 eV (29% of the mean size) in rev-vdW-DF2, 0.49 (43%) in r²SCAN+rVV10, 0.33 (29%) in optB88-vdW and 0.29 (25%) in RPBE. In rev-vdW-DF2, all of them were too strong. RPBE's error is mostly that of NH₃ and two alkanes, which it binds too weakly or not at all. In rev-vdW-DF2, 7 differences between them of over 0.2 eV (0.61 on average) were 25% off, and 100% had the right sign. So rev-vdW-DF2 missed our pass mark (0.2 eV and 25%, with differences under 50% off and 85% right in sign). Trends between faces are barely tested. No measured case had a halogen, a precursor or a large ligand, or was on Mo or a compound.", "That check is of clean faces. Among spectators only two values were checked, water's binding among O on Ru and CO's barrier to burning among O on Rh (with 0.44 of a layer, against the measured 0.5), and the mean absolute error was 0.18 eV (20% of the mean size) in rev-vdW-DF2, 0.33 (37%) in r²SCAN+rVV10, 0.18 (21%) in optB88-vdW and 0.27 (30%) in RPBE. These are too few for a pass.", "A lower arrangement may exist. A fragment that is no step's reactant has seldom had such a start.", "Of 161 random states and tops on covered faces, a search twice as long from another seed found one lower by over 0.1 eV for 29 (18%), by 1.12 eV at most, and only a higher one for 25. It found one for 1 of the 2 that had none.", "In 14 random cases with no spin in the narrower cells, VASP's r²SCAN+rVV10 gave the saddles' heights over their two ends within 0.008 eV of this program's on average (1.0% of their mean size), and 0.04 eV at worst."], "search": "The learned potential PET-MAD relaxed 112 starts, and then 96 changes to the lowest. The starts brought the free molecule down onto the layer or into a hole in it, or took its poses from the clean face, so a lower form may lie behind a barrier. Some were set aside, as one of the slab's atoms left its site (1 start). Another learned potential relaxed the lowest again. DFT relaxed 4 of the proposed structures.", "reaction": "SiCl4(g) → SiCl4*", "its_energy_eV": {"covered": {"rev-vdW-DF2": -0.26, "r²SCAN+rVV10": -0.3, "optB88-vdW": -0.38, "RPBE": 0.14, "range": "0.52 eV, 193% of their mean size (0.12 eV without RPBE)", "signs": "differ, but only by RPBE's"}, "clean": {"rev-vdW-DF2": -0.41, "r²SCAN+rVV10": -0.43, "optB88-vdW": -0.52, "RPBE": 0.23}}, "rise_from_the_clean_face_eV": {"rev-vdW-DF2": 0.15, "r²SCAN+rVV10": 0.13, "optB88-vdW": 0.14, "RPBE": -0.09, "range": "0.24 eV, 188% of their mean size (0.02 eV without RPBE)", "signs": "differ, but only by RPBE's"}, "in_rev-vdW-DF2": {"bonded": "it lies clear of the slab", "bonded_on_the_clean_face": "no bond to the slab", "bonds_to_the_slab_Å": "none, and the nearest contact is 5.57 Å", "own_bonds_Å": {"Cl1–Si2": 2.04, "Si2–Cl3": 2.04, "Si2–Cl4": 2.03, "Si2–Cl5": 2.04}, "bader_charge_e": -0.01, "bader_charges_e": {"Cl1": -0.72, "Si2": 2.87, "Cl3": -0.72, "Cl4": -0.72, "Cl5": -0.72}, "work_function_eV": {"the_layer_alone": 5.27, "with_it": 5.29}, "wavenumbers_cm-1": "7 13 20 25 30 33 139 140 207 207 208 396 584 586 594", "to_the_nearest_spectators_Å": ["Cl3–Br(l) 3.76", "Cl4–Br(l) 3.83", "Cl4–Br(l) 3.84"], "structure_Å": "Cl1 0.00 0.00 7.84; Si2 0.29 -0.53 5.89; Cl3 1.92 -1.74 5.75; Cl4 0.58 1.14 4.77; Cl5 -1.36 -1.53 5.22; Br(l) 0.92 -2.35 2.18; Br(l) -2.23 0.80 2.19; Br(l) 3.45 0.94 2.22"}, "doubts": ["Some of these results are doubtful; see the notes after them."], "notes_on_the_results": {"doubts": ["SiCl4*, with the layer, moves an atom of the slab by about 1.49 Å, so it doesn't simply lie on the face as that was cut."]}, "run_times": ["a search for a fragment's layers with the learned potential PET-MAD (100 atoms): 1,198 s on 16 vCPUs (AMD EPYC).", "anneals by molecular dynamics, and relaxations with a learned potential, and not DFT (92 atoms): 98 s on one shared H100.", "relaxations with a learned potential, and not DFT, 2 runs (92 to 97 atoms): 1 to 2 s each on one shared H100.", "rev-vdW-DF2 relaxation of a slab in our DFT code, 9 runs (92 to 97 atoms): 66 to 433 s each on 16 vCPUs (AMD EPYC, Intel Xeon).", "rev-vdW-DF2 single point on a slab in our DFT code, with a search for lower electronic states, 6 runs (92 to 97 atoms): 22 to 413 s each on 16 vCPUs (AMD EPYC, Intel Xeon).", "a search for a fragment's poses with the learned potential PET-MAD (89 atoms): 364 s on 16 vCPUs (AMD EPYC).", "a search for a fragment's poses among spectators with the learned potential PET-MAD (97 atoms): 619 s on 16 vCPUs (AMD EPYC).", "r²SCAN+rVV10 single point on a slab in our DFT code, with a search for lower electronic states, 3 runs (92 to 97 atoms): 128 to 200 s each on 16 vCPUs (AMD EPYC, Intel Xeon).", "optB88-vdW single point on a slab in our DFT code, with a search for lower electronic states, 3 runs (92 to 97 atoms): 37 to 143 s each on 16 vCPUs (AMD EPYC, Intel Xeon).", "RPBE single point on a slab in our DFT code, with a search for lower electronic states, 3 runs (92 to 97 atoms): 38 to 75 s each on 16 vCPUs (AMD EPYC, Intel Xeon).", "rev-vdW-DF2 force constants of an adsorbate by finite differences in our DFT code (97 atoms): 396 s on 16 vCPUs (AMD EPYC)."]}